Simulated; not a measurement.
{"formula": "Sc3MgCu8", "space_group": "P3m1", "property": "orbital make-up of the electronic states", "method": {"name": "r²SCAN, with Löwdin's projections of the states", "program": "our DFT code", "known_error": "In our tests on 61 crystals, our DFT code and VASP agreed within 0.05 eV on a centre and 1 point on a share nine times in ten, but another choice of orbitals often changes a share by 10 to 60% of itself, and typically moves a centre by 0.1 eV, or by 0.3 for an early metal's d and 0.7 for a metal's p."}, "notes": ["Our DFT code projects the states on free atoms' orbitals, made orthogonal by Löwdin's method, and our own script averages over energy, so counts and shares are approximate.", "A shell's centre is the mean energy of the middle 80% of its filled states, over all its element's atoms, and its marks are the means around their 10% and 90% points. Its count includes its share of the bonds, so a formally empty shell has one too.", "Energies are from the Fermi level, and states are counted down to −12 eV, or −17 for Sc 3d. A shell may have gaps between its marks, so its centre is a mean and needn't be a level. Weight in a distant band can pull a mark far out, and the centre too.", "Densities of states are of both spins, and are converged to about 5%, except beside narrow peaks and in dips. Those at the Fermi level are averaged over about 0.1 eV, so beside a steep edge they take in its tail.", "The d shell of Sc is wide enough to take in part of the neighbours' states, so its weight in the filled states and at the Fermi level can be too high."], "caution": "Some of these results are doubtful; see the notes after them.", "structure": {"cell": {"a": 4.986, "c": 8.102}, "sites": [["Sc", "1a", 0, 0, 0], ["Sc", "1a", 0, 0, 0.3841], ["Sc", "1b", "1/3", "2/3", 0.521], ["Mg", "1b", "1/3", "2/3", 0.8936], ["Cu", "1c", "2/3", "1/3", 0.4459], ["Cu", "1c", "2/3", "1/3", 0.9469], ["Cu", "3d", 0.4979, 0.5021, 0.1989], ["Cu", "3d", 0.8344, 0.1656, 0.6978]], "relaxed_in": "r²SCAN", "starting_structure": "a calculated one from the Alexandria database"}, "values": {"filled_shells": {"Sc 3d": {"electrons_per_atom": 2.0, "centre_eV": -2.04, "lower_mark_eV": -4.8, "upper_mark_eV": -0.2}, "Cu 3d": {"electrons_per_atom": 9.7, "centre_eV": -3.26, "lower_mark_eV": -4.4, "upper_mark_eV": -2.2}}, "states_at_the_fermi_level_per_eV_per_atom": 0.57, "mean_states_per_eV_per_atom_in_ranges_from_the_fermi_level": {"−1.5 to 0 eV": 0.49, "−0.3 to 0 eV": 0.66, "0 to 0.3 eV": 0.53, "0 to 1.5 eV": 0.69}, "shares_at_the_fermi_level_percent": {"Sc 3d": 45, "Cu 3d": 16, "the rest": 40}, "states_at_the_fermi_level_per_eV_per_atom_of_its_element": {"Sc 3d": 1.01, "Cu 3d": 0.13}}, "ground_state": {"method": "r²SCAN", "program": "our DFT code", "energy_above_hull_meV_per_atom": 8, "magnetic_order": "none"}, "notes_on_the_results": {"notes": ["Within 1.5 eV of the Fermi level the density of states, per eV and atom and averaged over about 0.1 eV, is highest (1.24) at +0.80 eV. It stays above half of that from +0.53 to +0.97 eV. Within 1.5 eV of the Fermi level it is lowest (0.38) at −1.20 eV.", "The rest of the states lies in shells that aren't named, such as most elements' outer s, or in no orbital, as between the atoms. At the Fermi level it is so large that the named shells are a poor description. Most metals' empty p shells aren't projected on, so their neighbours' counts and shares take in part of that weight."]}, "run_times": {"this_property": ["Our DFT code, r²SCAN single point with density of states (12 atoms, 320 k-points, 1,800-point k-mesh for the density of states): 54 s on 16 vCPUs (AMD EPYC)."]}}